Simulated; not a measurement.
{"series": "XPS lines: Interstitials at interface 2, in a stack of orthorhombic Hf₀.₅Zr₀.₅O₂ between TiN(111) electrodes with 5.6 more O per nm², by the element", "what_changes": "the element. The atom with the hole differs too, as each member says", "about": "These values are gathered from the members' own records, and the series may have further members that aren't given here. A pair of members is compared in the methods that have both. The methods disagree on it if two put it in opposite orders, each by more than any stated margin, and it's otherwise too close to tell if one is within that margin. Signs are counted likewise. A percentage is null where the mean size is within the margin. Agreement between methods doesn't show that they're right.", "quantities": [{"quantity": "the change that the defect makes in an atom's O 1s binding energy, in eV", "methods_and_checks": ["XPS binding energies by ΔSCF in VASP 6.6.1, with plane waves to 420 eV and PAW potentials, in the meta-GGA r²SCAN, the meta-GGA LAK and the GGA PBEsol, each self-consistent. A binding energy is the total energy with one core electron taken from one atom, less the ground state's, with the atoms held. The valence electrons relax about the hole. The hole is spherical and has no spin, and the other core electrons are frozen, so there are no multiplets, spin–orbit splittings, satellites or widths. The structures were relaxed beforehand in our DFT code's r²SCAN. The runs have the one k-point (¼, ¼, 0), 0.2 eV of Gaussian smearing and no spin. The electron goes to the Fermi level, so the cell stays neutral. The hole's periodic images are removed by this study's own model of a Gaussian charge between grounded plates, with the oxide's calculated optical permittivity. The metal's electrons screen the hole, partly on its own atom, whose gain is counted in the bands within about 1 eV of the Fermi level. Holes are made only in the metal and within about 5.5 Å of it, since in so small a cell a further one and its images can pull the oxide's conduction band down to the Fermi level. The defect has the lowest form that a search found near its site, from starts that were built by rule or proposed by learned potentials. It's named as it was built, and its bonds show what it became. Only a few of the added and near atoms have a hole. Most near ones were picked for a bond to an added atom or for the largest change of their potential in our DFT code, so they aren't typical. The Fermi level sets its charge. Its own images are removed by that model too, with the static permittivity and a charge that is fitted to the far atoms' levels. Each binding energy is calculated as a difference from the same line in a gas, and put on an absolute scale by the measured O 1s at 539.9 eV in H₂O (as given in Huang, J. Chem. Theory Comput., 20, 7990, 2024). A shift uses no measured value. Against measurements, this study's HSE06 values (r²SCAN's at metals) were off on average by 0.32 eV (28.4%) in 55 shifts of atoms at interfaces or defects (with the right sign in 50 of the 51 of 0.3 eV or more), 0.33 eV (12.1%) in 16 shifts between layers (with the right sign in 16 of the 16 of 0.3 eV or more) and 0.42 eV (42% of a typical shift of 1 eV) in 38 lines counted from another element's or from a metal's Fermi level. Our marks are 25% with nine right signs in ten for each of the first two groups, and 0.5 eV for the third. By those, the first misses. Without GeO₂'s values, whose miss led us to change Ge's PAW file, the first group was 0.29 eV (26.6%) off, and the first misses. 49 more measured values have no calculated one. A measured peak's assignment to a bonding is itself often inferred, and some were measured on another shell, as Ga's and Ge's 3d. Of the shifts in the first two groups, O's 12 were 0.50 eV (32.1%) off. As a test of the frozen core, HSE06's shifts between gas molecules were set against all-electron ΔSCF in PySCF: O 1s was, on average over 15 shifts, 0.02 eV (1%) off. Each value is one atom's, in one small model, and atoms of one bonding differ by a few tenths of an eV in a glass. The core is frozen but for the hole."], "members": [{"member": "interstitial F, 2.1 Å into the orthorhombic Hf₀.₅Zr₀.₅O₂ from the electrode's outer plane at interface 2: O348, 2.3 Å from the defect's centre, with bonds to two Ti and two Zr", "r²SCAN": -0.72, "LAK": -0.75, "PBEsol": -0.66}, {"member": "interstitial H, 2.2 Å into the orthorhombic Hf₀.₅Zr₀.₅O₂ from the electrode's outer plane at interface 2: O319, 2.6 Å from the defect's centre, with bonds to two Hf and two Zr", "r²SCAN": -0.16, "LAK": -0.17, "PBEsol": -0.15}, {"member": "interstitial N, 1.4 Å outside the electrode's outer plane at interface 2: O345, 2.5 Å from the defect's centre, with bonds to two Zr and one Ti", "note": "With the defect, O345 lies 2.3 Å from its own site in the clean stack; the added N375 has taken the site of O345; 8 bonds beyond the defect's own atoms have formed or broken, so the changes include a rearrangement of the stack.", "r²SCAN": -1.36, "LAK": -1.4, "PBEsol": -1.26}, {"member": "interstitial O, 1.5 Å into the orthorhombic Hf₀.₅Zr₀.₅O₂ from the electrode's outer plane at interface 2: O371, 2.5 Å from the defect's centre, with bonds to two Zr and one Ti", "note": "With the defect, O371 lies 1.8 Å from its own site in the clean stack; the added O375 has taken the site of O371; 5 bonds beyond the defect's own atoms have formed or broken, so the changes include a rearrangement of the stack.", "r²SCAN": -0.89, "LAK": -0.92, "PBEsol": -0.84}], "agreement": {"margin": 0.1, "all methods": {"on_each_member's_sign": {"agree": 4, "disagree": 0}, "on_each_pair's_order": {"agree": 6, "disagree": 0}}, "LAK against r²SCAN": {"on_each_member's_sign": {"agree": 4, "disagree": 0}, "on_each_pair's_order": {"agree": 6, "disagree": 0}, "mean_difference": -0.0275, "mean_absolute_difference_as_percent_of_the_mean_size": 3.5, "mean_absolute_difference_in_changes_between_members_as_percent_of_their_mean_size": 2.4}, "PBEsol against r²SCAN": {"on_each_member's_sign": {"agree": 4, "disagree": 0}, "on_each_pair's_order": {"agree": 6, "disagree": 0}, "mean_difference": 0.055, "mean_absolute_difference_as_percent_of_the_mean_size": 7.0, "mean_absolute_difference_in_changes_between_members_as_percent_of_their_mean_size": 7.4}}}, {"quantity": "the change that the defect makes in an atom's Ti 2p binding energy, in eV", "methods_and_checks": ["XPS binding energies by ΔSCF in VASP 6.6.1, with plane waves to 420 eV and PAW potentials, in the meta-GGA r²SCAN, the meta-GGA LAK and the GGA PBEsol, each self-consistent. A binding energy is the total energy with one core electron taken from one atom, less the ground state's, with the atoms held. The valence electrons relax about the hole. The hole is spherical and has no spin, and the other core electrons are frozen, so there are no multiplets, spin–orbit splittings, satellites or widths. The structures were relaxed beforehand in our DFT code's r²SCAN. The runs have the one k-point (¼, ¼, 0), 0.2 eV of Gaussian smearing and no spin. The electron goes to the Fermi level, so the cell stays neutral. The hole's periodic images are removed by this study's own model of a Gaussian charge between grounded plates, with the oxide's calculated optical permittivity. The metal's electrons screen the hole, partly on its own atom, whose gain is counted in the bands within about 1 eV of the Fermi level. Holes are made only in the metal and within about 5.5 Å of it, since in so small a cell a further one and its images can pull the oxide's conduction band down to the Fermi level. The defect has the lowest form that a search found near its site, from starts that were built by rule or proposed by learned potentials. It's named as it was built, and its bonds show what it became. Only a few of the added and near atoms have a hole. Most near ones were picked for a bond to an added atom or for the largest change of their potential in our DFT code, so they aren't typical. The Fermi level sets its charge. Its own images are removed by that model too, with the static permittivity and a charge that is fitted to the far atoms' levels. Each binding energy is calculated as a difference from the same line in a gas, and put on an absolute scale by the measured Ti 2p₃/₂ at 465.4 eV in TiCl₄ (as given in Kahk, Faraday Discuss., 236, 364, 2022). A shift uses no measured value. Against measurements, this study's HSE06 values (r²SCAN's at metals) were off on average by 0.32 eV (28.4%) in 55 shifts of atoms at interfaces or defects (with the right sign in 50 of the 51 of 0.3 eV or more), 0.33 eV (12.1%) in 16 shifts between layers (with the right sign in 16 of the 16 of 0.3 eV or more) and 0.42 eV (42% of a typical shift of 1 eV) in 38 lines counted from another element's or from a metal's Fermi level. Our marks are 25% with nine right signs in ten for each of the first two groups, and 0.5 eV for the third. By those, the first misses. Without GeO₂'s values, whose miss led us to change Ge's PAW file, the first group was 0.29 eV (26.6%) off, and the first misses. 49 more measured values have no calculated one. A measured peak's assignment to a bonding is itself often inferred, and some were measured on another shell, as Ga's and Ge's 3d. As a test of the frozen core, HSE06's shifts between gas molecules were set against all-electron ΔSCF in PySCF: Ti 2p was, in one shift, 0.29 eV (7%) too large. Each value is one atom's, in one small model, and atoms of one bonding differ by a few tenths of an eV in a glass. The core is frozen but for the hole."], "members": [{"member": "interstitial F, 2.1 Å into the orthorhombic Hf₀.₅Zr₀.₅O₂ from the electrode's outer plane at interface 2: Ti19, bonded to the added F, with bonds to three N, one F and one O", "r²SCAN": -0.12, "LAK": -0.11, "PBEsol": -0.13}, {"member": "interstitial H, 2.2 Å into the orthorhombic Hf₀.₅Zr₀.₅O₂ from the electrode's outer plane at interface 2: Ti10, bonded to the added H, with bonds to three N, three O and one H", "r²SCAN": 0.05, "LAK": 0.04, "PBEsol": 0.06}, {"member": "interstitial N, 1.4 Å outside the electrode's outer plane at interface 2: Ti19, bonded to the added N, with bonds to four N and one O", "note": "With the defect, O345 lies 2.3 Å from its own site in the clean stack; the added N375 has taken the site of O345; 8 bonds beyond the defect's own atoms have formed or broken, so the changes include a rearrangement of the stack.", "r²SCAN": -0.14, "LAK": -0.12, "PBEsol": -0.18}, {"member": "interstitial O, 1.5 Å into the orthorhombic Hf₀.₅Zr₀.₅O₂ from the electrode's outer plane at interface 2: Ti18, bonded to the added O, with bonds to three N and three O", "note": "With the defect, O371 lies 1.8 Å from its own site in the clean stack; the added O375 has taken the site of O371; 5 bonds beyond the defect's own atoms have formed or broken, so the changes include a rearrangement of the stack.", "r²SCAN": 0.08, "LAK": 0.08, "PBEsol": 0.06}], "agreement": {"margin": 0.1, "all methods": {"on_each_member's_sign": {"agree": 2, "disagree": 0, "too_close_to_tell": 2}, "on_each_pair's_order": {"agree": 4, "disagree": 0, "too_close_to_tell": 2}}, "LAK against r²SCAN": {"on_each_member's_sign": {"agree": 2, "disagree": 0, "too_close_to_tell": 2}, "on_each_pair's_order": {"agree": 4, "disagree": 0, "too_close_to_tell": 2}, "mean_difference": 0.005, "mean_absolute_difference_as_percent_of_the_mean_size": null, "mean_absolute_difference_in_changes_between_members_as_percent_of_their_mean_size": 12.0}, "PBEsol against r²SCAN": {"on_each_member's_sign": {"agree": 2, "disagree": 0, "too_close_to_tell": 2}, "on_each_pair's_order": {"agree": 4, "disagree": 0, "too_close_to_tell": 2}, "mean_difference": -0.015, "mean_absolute_difference_as_percent_of_the_mean_size": null, "mean_absolute_difference_in_changes_between_members_as_percent_of_their_mean_size": 19.3}}}, {"quantity": "the change that the defect makes in an atom's Zr 3d binding energy, in eV", "methods_and_checks": ["XPS binding energies by ΔSCF in VASP 6.6.1, with plane waves to 420 eV and PAW potentials, in the meta-GGA r²SCAN, the meta-GGA LAK and the GGA PBEsol, each self-consistent. A binding energy is the total energy with one core electron taken from one atom, less the ground state's, with the atoms held. The valence electrons relax about the hole. The hole is spherical and has no spin, and the other core electrons are frozen, so there are no multiplets, spin–orbit splittings, satellites or widths. The structures were relaxed beforehand in our DFT code's r²SCAN. The runs have the one k-point (¼, ¼, 0), 0.2 eV of Gaussian smearing and no spin. The electron goes to the Fermi level, so the cell stays neutral. The hole's periodic images are removed by this study's own model of a Gaussian charge between grounded plates, with the oxide's calculated optical permittivity. The metal's electrons screen the hole, partly on its own atom, whose gain is counted in the bands within about 1 eV of the Fermi level. Holes are made only in the metal and within about 5.5 Å of it, since in so small a cell a further one and its images can pull the oxide's conduction band down to the Fermi level. The defect has the lowest form that a search found near its site, from starts that were built by rule or proposed by learned potentials. It's named as it was built, and its bonds show what it became. Only a few of the added and near atoms have a hole. Most near ones were picked for a bond to an added atom or for the largest change of their potential in our DFT code, so they aren't typical. The Fermi level sets its charge. Its own images are removed by that model too, with the static permittivity and a charge that is fitted to the far atoms' levels. Each binding energy is calculated as a difference from the same line in a gas. A shift uses no measured value. Against measurements, this study's HSE06 values (r²SCAN's at metals) were off on average by 0.32 eV (28.4%) in 55 shifts of atoms at interfaces or defects (with the right sign in 50 of the 51 of 0.3 eV or more), 0.33 eV (12.1%) in 16 shifts between layers (with the right sign in 16 of the 16 of 0.3 eV or more) and 0.42 eV (42% of a typical shift of 1 eV) in 38 lines counted from another element's or from a metal's Fermi level. Our marks are 25% with nine right signs in ten for each of the first two groups, and 0.5 eV for the third. By those, the first misses. Without GeO₂'s values, whose miss led us to change Ge's PAW file, the first group was 0.29 eV (26.6%) off, and the first misses. 49 more measured values have no calculated one. A measured peak's assignment to a bonding is itself often inferred, and some were measured on another shell, as Ga's and Ge's 3d. As a test of the frozen core, HSE06's shifts between gas molecules were set against all-electron ΔSCF in PySCF: Zr 3d was, in one shift, 0.09 eV (4%) too large. Each value is one atom's, in one small model, and atoms of one bonding differ by a few tenths of an eV in a glass. The core is frozen but for the hole."], "members": [{"member": "interstitial F, 2.1 Å into the orthorhombic Hf₀.₅Zr₀.₅O₂ from the electrode's outer plane at interface 2: Zr341, bonded to the added F, with bonds to six O and one F", "note": "In r²SCAN, LAK and PBEsol the hole on Zr341 with the defect takes much of an electron from the metal, so its line is a well-screened state's, up to about 1 eV under the poorly screened one. In r²SCAN, LAK and PBEsol the hole on Zr341 in the clean stack takes much of an electron from the metal, so its line is a well-screened state's, up to about 1 eV under the poorly screened one.", "r²SCAN": -0.06, "LAK": -0.02, "PBEsol": -0.08}, {"member": "interstitial H, 2.2 Å into the orthorhombic Hf₀.₅Zr₀.₅O₂ from the electrode's outer plane at interface 2: Zr337, bonded to the added H, with bonds to seven O and one H", "note": "In LAK and PBEsol the hole on Zr337 with the defect takes much of an electron from the metal, so its line is a well-screened state's, up to about 1 eV under the poorly screened one. In LAK and PBEsol the hole on Zr337 in the clean stack takes much of an electron from the metal, so its line is a well-screened state's, up to about 1 eV under the poorly screened one.", "LAK": -0.23, "PBEsol": -0.24}, {"member": "interstitial N, 1.4 Å outside the electrode's outer plane at interface 2: Zr334, bonded to the added N, with bonds to seven O and one N", "note": "With the defect, O345 lies 2.3 Å from its own site in the clean stack; the added N375 has taken the site of O345; 8 bonds beyond the defect's own atoms have formed or broken, so the changes include a rearrangement of the stack. In r²SCAN, LAK and PBEsol the hole on Zr334 with the defect takes much of an electron from the metal, so its line is a well-screened state's, up to about 1 eV under the poorly screened one. In LAK and PBEsol the hole on Zr334 in the clean stack takes much of an electron from the metal, so its line is a well-screened state's, up to about 1 eV under the poorly screened one.", "LAK": -0.35, "PBEsol": -0.32}, {"member": "interstitial O, 1.5 Å into the orthorhombic Hf₀.₅Zr₀.₅O₂ from the electrode's outer plane at interface 2: Zr334, bonded to the added O, with bonds to eight O", "note": "With the defect, O371 lies 1.8 Å from its own site in the clean stack; the added O375 has taken the site of O371; 5 bonds beyond the defect's own atoms have formed or broken, so the changes include a rearrangement of the stack. In r²SCAN, LAK and PBEsol the hole on Zr334 with the defect takes much of an electron from the metal, so its line is a well-screened state's, up to about 1 eV under the poorly screened one. In LAK and PBEsol the hole on Zr334 in the clean stack takes much of an electron from the metal, so its line is a well-screened state's, up to about 1 eV under the poorly screened one.", "LAK": -0.27, "PBEsol": -0.21}], "agreement": {"margin": 0.1, "all methods": {"on_each_member's_sign": {"agree": 3, "disagree": 0, "too_close_to_tell": 1}, "on_each_pair's_order": {"agree": 3, "disagree": 0, "too_close_to_tell": 3}}, "PBEsol against LAK": {"on_each_member's_sign": {"agree": 3, "disagree": 0, "too_close_to_tell": 1}, "on_each_pair's_order": {"agree": 3, "disagree": 0, "too_close_to_tell": 3}, "mean_difference": 0.005, "mean_absolute_difference_as_percent_of_the_mean_size": 18.4, "mean_absolute_difference_in_changes_between_members_as_percent_of_their_mean_size": 38.8}}}]}